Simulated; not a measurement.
{"formula": "K2AgCu2Cl6", "space_group": "C2/m", "property": "band gap", "method": {"name": "HSE06, without phonons or spin–orbit coupling", "program": "dft", "known_error": "In our tests HSE06 left no gap in two magnets that are measured to have one of about 1 eV or more."}, "notes": ["The calculation keeps the crystal's symmetry, so it could miss a gap that needs orbitals or charges to order, or atoms to pair.", "The remaining notes are on the crystal's structure and ground state.", "r²SCAN binds monovalent Cu in halides too weakly against divalent Cu and the metal, by 0.3 to 0.5 eV for each Cu atom in our tests against measurement. So it makes the real CuCl, CuBr and CuI unstable, and halides with less Cu too stable.", "Without a U, r²SCAN+rVV10 can turn an insulating oxide or halide with moments into a metal.", "r²SCAN+rVV10 can give a metal moments that are too large, or that the real one lacks, and can choose the wrong order."], "structure": {"cell": {"a": 12.678, "b": 6.98, "c": 7.058, "beta": 117.33}, "sites": [["K", "4i", 0.2257, 0, 0.6968], ["Ag", "2a", 0, 0, 0], ["Cu", "4i", 0.4461, 0, 0.2849], ["Cl", "4i", 0.254, 0, 0.1567], ["Cl", "8j", 0.0582, 0.252, 0.3038]], "relaxed_in": "r²SCAN+rVV10", "starting_structure": "a calculated one from the Alexandria database"}, "values": {"band_gap_eV": 0.0, "sizes_of_the_largest_moments_within_atomic_spheres_μB": {"Cu": 0.29}}, "ground_state": {"method": "r²SCAN+rVV10", "program": "dft", "energy_above_hull_meV_per_atom": 49, "band_gap_eV": 0.0, "magnetic_order": "antiferromagnetic"}, "notes_on_the_results": {"notes": ["The remaining notes are on the crystal's structure and ground state.", "The ground state's Fermi level lies about 0.3 eV below a gap of about 2.3 eV, with 1 hole between them for every 11 atoms."]}, "run_times": {"this_property": ["HSE06 single point with band energies (11 atoms, 60 k-points, bands at 10 k-points, spin-polarised): 2.0 min on 16 vCPUs (Intel Xeon).", "PBEsol+U single point (11 atoms, 16 k-points, spin-polarised): 11 s on 4 vCPUs (Intel Xeon).", "HSE06 single point (11 atoms, 60 k-points, spin-polarised): 96 s on 16 vCPUs (Intel Xeon).", "Together these used 58 vCPU-minutes."]}}